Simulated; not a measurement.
{"formula": "HfMo2", "space_group": "Fd-3m", "property": "shifts of the vibrations at Γ with pressure", "method": {"name": "harmonic modes at Γ, from force constants by perturbation theory in r²SCAN, in cells with 2% less and more volume, with the shape and atoms relaxed", "program": "The DFT code, with our own scripts for the modes and their slopes", "known_error": "In our only test on a metal, Sb, the slope was nearly twice the measured one, while in 14 insulators without moments, half of 62 measured slopes, all under 10 cm⁻¹ per GPa, were met within 0.4."}, "notes": ["A Grüneisen parameter is −d ln ν/d ln V, and a slope is that times the frequency over the bulk modulus, both at zero pressure and 0 K.", "In our tests, two codes' Grüneisen parameters differed by up to 0.15 for lines above 170 cm⁻¹, and mostly by up to 0.4 for those from 90 to 150, and none under 90 was compared. For a line near 90 cm⁻¹ that pressure softens fast, they were −5.9 and −4.4.", "In our tests on 20 non-magnetic metals in r²SCAN, 1.5 times the k-points along each axis changed the highest line's Grüneisen parameter by 3% or less in 18, and by 10 and 14% in the other two.", "The k-points can move a metal's low modes far: in our tests a denser mesh raised one by half in one metal, and made a large imaginary one real in another.", "The values leave out spin–orbit coupling."], "caution": "Some of these results are doubtful; see the notes after them.", "structure": {"origin_choice": 2, "cell": {"a": 7.551}, "sites": [["Hf", "8a", 0.125, 0.125, 0.125], ["Mo", "16d", 0.5, 0.5, 0.5]], "relaxed_in": "r²SCAN", "starting_structure": "a measured one from the Crystallography Open Database"}, "values": {"highest_mode_slope_cm-1_per_GPa": 3.4, "highest_mode_gruneisen_parameter": 2.09, "least_gruneisen_parameter_of_modes_from_50_cm-1": 0.27, "modes": [{"frequency_cm-1": 141, "symmetry": "T2g", "allowed_in": "Raman", "gruneisen_parameter": 1.5, "slope_cm-1_per_GPa": 1.1, "kinetic_energy_and_motion": "Hf 100%"}, {"frequency_cm-1": 144, "symmetry": "T1u", "allowed_in": "infrared", "gruneisen_parameter": 1.7, "slope_cm-1_per_GPa": 1.2, "kinetic_energy_and_motion": "Mo 50%, Hf 50%"}, {"frequency_cm-1": 190, "symmetry": "T2u", "allowed_in": "neither Raman nor infrared", "gruneisen_parameter": 0.27, "slope_cm-1_per_GPa": 0.2, "kinetic_energy_and_motion": "Mo 100%"}, {"frequency_cm-1": 221, "symmetry": "Eu", "allowed_in": "neither Raman nor infrared", "gruneisen_parameter": 1.73, "slope_cm-1_per_GPa": 1.9, "kinetic_energy_and_motion": "Mo 100%"}, {"frequency_cm-1": 249, "symmetry": "T1u", "allowed_in": "infrared", "gruneisen_parameter": 1.93, "slope_cm-1_per_GPa": 2.3, "kinetic_energy_and_motion": "Mo 98%"}, {"frequency_cm-1": 334, "symmetry": "A2u", "allowed_in": "neither Raman nor infrared", "gruneisen_parameter": 2.09, "slope_cm-1_per_GPa": 3.4, "kinetic_energy_and_motion": "Mo 100%"}], "bulk_modulus_GPa": 205}, "ground_state": {"method": "r²SCAN", "program": "dft", "energy_above_hull_meV_per_atom": 0, "magnetic_order": "none"}, "notes_on_the_results": {"notes": ["If it's really a metal, free electrons largely hide the infrared lines.", "A separate calculation of its harmonic spectrum, by frozen waves, found no imaginary mode at its own wavevectors."]}, "run_times": {"this_property": ["r²SCAN relaxation in a fixed cell, 3 runs (6 atoms, 9×9×9 k-mesh, 1 step): 8 to 9 s each on 4 vCPUs (AMD EPYC), summing to 25 s.", "r²SCAN DFPT Γ-point phonons with their ground state, 3 runs (6 atoms, 9×9×9 k-mesh): 2.1 to 2.6 min each on 16 vCPUs (AMD EPYC), summing to 6.9 min.", "Together these used 1.9 vCPU-hours."]}}